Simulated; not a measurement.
{"formula": "C12H10Cl2N2", "space_group": "P2_1/c", "property": "refractive index and optical absorption", "method": {"name": "r²SCAN+rVV10 by independent particles, moved to HSE06's gap, without excitons, local fields, phonons or spin–orbit coupling", "program": "dft", "known_error": "In our tests on three crystals of molecules or rare-gas atoms the refractive index was 6 to 9% too high, partly because their relaxed cells are denser than the measured ones."}, "notes": ["Local fields, which are strong in a molecule or a molecular ion, would lower the index most along its bonds, and can halve the birefringence.", "The onsets rest on HSE06's gap, which is too narrow in such crystals, and leave out excitons, which lower a real edge and so take back much of that error, or reverse it. In our two tests, that gap lay 0.3 and 0.4 eV above the measured edge of absorption.", "Coordinates of k are in the reciprocal axes of the conventional cell.", "The remaining notes are on the crystal's structure and ground state.", "In a crystal of molecules, the gap in r²SCAN+rVV10 was typically 35 to 45% narrower than by G₀W₀ in our tests."], "structure": {"cell": {"a": 11.689, "b": 4.246, "c": 10.745, "beta": 92.98}, "sites": [["C", "4e", 0.0546, 0.0189, 0.4688], ["C", "4e", 0.0604, 0.2094, 0.3634], ["C", "4e", 0.1636, 0.2344, 0.3063], ["C", "4e", 0.2445, 0.6142, 0.962], ["C", "4e", 0.2576, 0.068, 0.3558], ["C", "4e", 0.3421, 0.7001, 0.5191], ["H", "4e", 0.0156, 0.6671, 0.6713], ["H", "4e", 0.1708, 0.118, 0.7245], ["H", "4e", 0.312, 0.4889, 0.5641], ["H", "4e", 0.3399, 0.0789, 0.314], ["H", "4e", 0.4061, 0.6444, 0.4525], ["N", "4e", 0.1456, 0.6375, 0.0179], ["Cl", "4e", 0.418, 0.5768, 0.1428]], "relaxed_in": "r²SCAN+rVV10", "starting_structure": "a measured one from the Crystallography Open Database"}, "values": {"refractive_index_at_long_wavelengths": 1.85, "electronic_permittivity": 3.41, "refractive_index_at_589_nm": 1.91, "refractive_index_at_589_nm_by_polarisation": {"along b": 1.73, "at 15° from c": 1.89, "at 12° from a": 2.09}, "birefringence_at_long_wavelengths": 0.293, "birefringence_at_589_nm": 0.353, "abbe_number": 18, "onset_of_direct_absorption_at_1_per_μm_eV": 4.03, "onset_above_band_gap_eV": 0.0, "onset_of_direct_absorption_at_10_per_μm_eV": 4.07, "direct_absorption_at_589_nm_per_μm": 0, "efficiency_of_an_ideal_solar_cell_0.5_μm_thick_by_direct_absorption_percent": 0.0}, "ground_state": {"method": "r²SCAN+rVV10", "program": "dft", "energy_above_hull_meV_per_atom": 293, "magnetic_order": "none"}, "notes_on_the_results": {"notes": ["Every transition is moved up by 0.73 eV, which makes the least direct gap 4.03 eV, as in HSE06. That is also its band gap.", "The transition across r²SCAN+rVV10's least direct gap, at the zone-boundary point k = (0.5, 0, 0), is allowed: its Kane energy 2|p|²/m is 1.27 eV, as a mean over polarisations. That is summed over the 2 transitions within about 0.03 eV of the lowest.", "Some polarisation reaches 1 per μm at 4.03 eV, and at 4.18 eV all of them do, a spread of 0.15 eV. The first polarisation lies at 35° from a and the last at 34° from c, 86° apart.", "Up to 11 eV, the mean ε₂, smoothed by 0.1 eV, has peaks of 4.7 at 4.5 eV, 4.2 at 5.6 eV, 2.1 at 6.5 eV and 1.4 at 8.4 eV."]}, "run_times": {"this_property": ["HSE06 single point with band energies (52 atoms, 12 k-points, bands at 5 k-points): 34 s on 16 vCPUs (Intel Xeon).", "r²SCAN+rVV10 single point with independent-particle optics (52 atoms, 32 k-points, 210 bands, k·p interpolation between the k-points): 54 s on 16 vCPUs (Intel Xeon).", "r²SCAN+rVV10 single point with independent-particle optics (52 atoms, 32 k-points, 1 k-point for the optics, 74 empty bands): 27 s on 16 vCPUs (Intel Xeon).", "Together these used 31 vCPU-minutes."]}}